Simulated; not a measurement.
{"formula": "BaNiRhP2", "space_group": "I-4m2", "property": "orbital make-up of the electronic states", "method": {"name": "r²SCAN, with Löwdin's projections of the states", "program": "our DFT code", "known_error": "In our tests on 61 crystals, our DFT code and VASP agreed within 0.05 eV on a centre and 1 point on a share nine times in ten, but another choice of orbitals often changes a share by 10 to 60% of itself, and typically moves a centre by 0.1 eV, or by 0.3 for an early metal's d and 0.7 for a metal's p."}, "notes": ["Our DFT code projects the states on free atoms' orbitals, made orthogonal by Löwdin's method, and our own script averages over energy, so counts and shares are approximate.", "A shell's centre is the mean energy of the middle 80% of its filled states, over all its element's atoms, and its marks are the means around their 10% and 90% points. Its count includes its share of the bonds, so a formally empty shell has one too.", "Energies are from the Fermi level, and states are counted down to −12 eV, or −17 for Ba 5p and P 3p. A shell may have gaps between its marks, so its centre is a mean and needn't be a level. Weight in a distant band can pull a mark far out, and the centre too.", "Densities of states are of both spins, and are converged to about 5%, except beside narrow peaks and in dips. Those at the Fermi level are averaged over about 0.1 eV, so beside a steep edge they take in its tail.", "The rest of the states lies in shells that aren't named, such as most elements' outer s, or in no orbital, as between the atoms. Most metals' empty p shells aren't projected on, so their neighbours' counts and shares take in part of that weight.", "The empty d shell of Ba is projected on for the shares, and not for the counts.", "The d shell of Ba is wide enough to take in part of the neighbours' states, so its weight at the Fermi level can be too high.", "These states are calculated without spin–orbit coupling, which would split Ba 5p."], "structure": {"cell": {"a": 3.95, "c": 12.366}, "sites": [["Ba", "2a", 0, 0, 0], ["Ni", "2c", 0, 0.5, 0.25], ["Rh", "2d", 0, 0.5, 0.75], ["P", "4e", 0, 0, 0.3445]], "relaxed_in": "r²SCAN", "starting_structure": "a calculated one from the Open Quantum Materials Database"}, "values": {"filled_shells": {"Ba 5p": {"electrons_per_atom": 6.0, "centre_eV": -13.98, "lower_mark_eV": -14.5, "upper_mark_eV": -13.0}, "Ni 3d": {"electrons_per_atom": 8.9, "centre_eV": -2.44, "lower_mark_eV": -4.3, "upper_mark_eV": -0.9}, "Rh 4d": {"electrons_per_atom": 8.4, "centre_eV": -3.74, "lower_mark_eV": -6.1, "upper_mark_eV": -1.3}, "P 3p": {"electrons_per_atom": 4.0, "centre_eV": -4.21, "lower_mark_eV": -6.1, "upper_mark_eV": -1.0}}, "states_at_the_fermi_level_per_eV_per_atom": 0.76, "mean_states_per_eV_per_atom_in_ranges_from_the_fermi_level": {"−1.5 to 0 eV": 0.49, "−0.3 to 0 eV": 0.8, "0 to 0.3 eV": 0.74, "0 to 1.5 eV": 0.56}, "shares_at_the_fermi_level_percent": {"P 3p": 28, "Ni 3d": 25, "Rh 4d": 25, "Ba 5d": 14, "the rest": 9}, "states_at_the_fermi_level_per_eV_per_atom_of_its_element": {"Ba 5d": 0.54, "Ni 3d": 0.94, "Rh 4d": 0.94, "P 3p": 0.53}}, "ground_state": {"method": "r²SCAN", "program": "our DFT code", "energy_above_hull_meV_per_atom": 40, "magnetic_order": "none"}, "notes_on_the_results": {"notes": ["Within 1.5 eV of the Fermi level the density of states, per eV and atom and averaged over about 0.1 eV, is highest (0.85) at −0.30 eV. It stays above half of that from −0.58 to +0.72 eV. Within 1.5 eV of the Fermi level it is lowest (0.26) at −0.90 eV."]}, "run_times": {"this_property": ["Our DFT code, r²SCAN single point with density of states, 2 runs (5 atoms, 10×10×10 k-mesh, 18×18×18 k-mesh for the density of states): 14 to 21 s each on 16 vCPUs (AMD EPYC).", "Of these, the runs added for the analysis of the shells (methods run: r²SCAN) used 3.7 vCPU-minutes.", "Of these, the runs added for the analysis of the Fermi level (methods run: r²SCAN) used 5.6 vCPU-minutes.", "A calculation may also rest on runs that weren't added for it."]}}